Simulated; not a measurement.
{"title": "Selective deposition: a molecule's loss from a full layer of hexyne [3-hexyne] on bare Cu(111), by H₂O [water]", "notation": "A star marks what is bound to the surface. Where an atom or a bond is called the face's, it may be the layer's.", "scope": "Only a few sorts of loss were searched, and “the by-product” is whatever leaves the layer. The co-reactant has to react within the layer. Any that splits elsewhere on the metal and diffuses in is left out. No other isomer of what leaves was searched.", "series": [{"series": "Selective deposition: a molecule's loss from a layer of hexyne [3-hexyne] on each surface, by H₂O [water]", "what_changes": "the surface"}, {"series": "Selective deposition: a molecule's loss from a layer of each inhibitor on bare Cu(111), by H₂O [water]", "what_changes": "the inhibitor"}, {"series": "Selective deposition: a molecule's loss from a layer of hexyne [3-hexyne] on bare Cu(111), by each co-reactant", "what_changes": "the co-reactant"}], "method": {"slab": "The slab was cut from the bulk crystal, with 4 atomic layers. The lowest 2 are held at the bulk's places. Its pattern was then repeated in a wider cell. It carries a layer of C₆H₉ from hexyne, held by C–Cu bonds (hexyne → C₆H₉* + ½ H₂), with 4 in the cell, or 2.7 per nm². Learned potentials proposed that packing, and it's full by our own criterion. For each sort of loss up to three molecules were tried, from the half that the potential finds better held (or the nearest pairs, for a disulfide), and the easiest is given. A weaker one may go sooner, and the last ones later. For this record DFT relaxed all but the 54 held atoms of the slab's 168 (Cu₁₀₈C₂₄H₃₆), in a periodic cell of 13.08 by 13.08 Å at 120° (1.48 nm²) that is 27.5 Å high.", "dft": "Plane-wave PAW DFT, with a cutoff of 540 eV (around which the plane waves fade out), a 2×2 mesh of k-points shifted from Γ by 0.5 and 0.5 of a step, Gaussian smearing of 0.2 eV and a dipole correction. Each gas is one molecule in a box, at the same cutoff. Structures were converged on r²SCAN+rVV10's own forces, to 0.03 eV/Å unless a doubt says otherwise, by our optimiser, in which a learned potential only chooses the next point. Each energy is then a single point with a search for lower electronic states, magnetic ones included. The values in optB88-vdW, rev-vdW-DF2 and RPBE are such single points on r²SCAN+rVV10's structures, and not those methods' own minima or saddles. RPBE has no dispersion term, so can put a state that dispersion binds, as it does a large adsorbed molecule, far too high.", "search_for_poses": "The bound state is the lowest unreacted one that the searches for reactions met, so only places near the reacting sites were tried.", "search_for_reactions": "The sorts of reaction were chosen by rule, from the molecule's groups and the face's sites. Each was searched with the potential PET-MAD (PET-MAD-S 1.6, learned from r²SCAN without spin), with D3(BJ) added, from many docked starts at a few sites of each kind, by climbing from half-made bonds and by driving them. DFT followed the likeliest paths of the likeliest sorts, going by their tops and by how firmly their products are held. A product is its own path's, and a lower one may lie at another site. A saddle has a negative curvature in DFT, and was followed down on both sides. No barrier was searched for between the gas, the bound state and a path's own start. A lower path, or another reaction altogether, may exist.", "warnings": "The optimiser's points go through the program's interface for dynamics, which can warn of a trajectory's energy whenever the search jumps to an unrelated structure. A real change of electronic state at a given structure shows against its single point, and is then listed as a doubt.", "states": "All of these are r²SCAN+rVV10's, unless a key names another method. An atom's number is its place in the cell, and a bonded neighbour is any atom within about 1.3 times the sum of the covalent radii, which at a saddle can be a mere contact. Energies count from the surface before the step, with any arriving gas far away. An imaginary wavenumber is from DFT's curvature along a direction that the optimiser's model gave, so its size is a lower limit. Where a molecule has no bound empty level, its LUMO is a state of its box. A d band's centre is taken from 10 eV below the Fermi level to 5 eV above. The dipole is the whole cell's, and is positive where its positive end is on top. Lists of vibrations hold the other atoms still, and so can give a smaller imaginary one. Positions are those of the molecule and the atoms that hold it, with the vacuum along +z."}, "known_errors": ["This method's transition states missed our check against measurements: r²SCAN+rVV10 put 18 of 19, mostly of small molecules on silicon and metals, lower against the gas than experiments do, and was off by 0.38 eV on average (76% of their mean size, or 3.7 decades in a rate at 250 °C), and rev-vdW-DF2 by 0.30 eV (59%). A second check judged r²SCAN+rVV10's mean errors by pass marks that we fixed beforehand. Its measurements are mostly of small molecules, and its desorptions mostly of weakly bound ones, near 200 K. The 55 free-energy barriers to desorption from metals were 22% off, mostly too high, which passes, but is no better than guessing one value for all (rev-vdW-DF2 was 30% off, mostly too low, and misses). Without Au and Ag r²SCAN+rVV10's error is 32%, which would miss. The 31 on bare oxides and graphite were 18% off, which passes (rev-vdW-DF2 was 29% off, and misses). The 20 prefactors of desorption were 1.5 decades off, mostly too high, which only just passes, but is no better than guessing one value for all. The 16 free-energy barriers to a first reaction on metals were 26% off, mostly too low, which misses (rev-vdW-DF2 was 26% off, mostly too low, and misses). The 14 free-energy barriers to a layer's decomposition on metals were 51% off, mostly too high, which misses, and is no better than guessing one value for all (rev-vdW-DF2 was 50% off, and misses). The worst was four times too high, in a perfect layer that left its fragments no free site, and 3 more layers gave no value. The 10 chances that a precursor reacts at a collision were 4.2 decades off, too high in 8, which misses, and is no better than guessing one value for all (rev-vdW-DF2 was 4.0 decades off, too high in 8, and misses). About half of those references are our estimates from the dose that saturates a face, whereas the calculation is for its best site. The 12 chances that H₂ or CH₄ reacts at a collision with a metal were 1.6 decades off, too high in 12, which passes (rev-vdW-DF2 was 1.0 decades off, too high in 10, and passes). The 43 full layers' densities were 27% off, which misses. On metals the outcome was right for 42 of 43 molecules that react on heating, and 18 of 27 that leave whole, which misses. Another 5 of its slowest cases hadn't ended. No rate was checked for a precursor of Mo, Ru or Hf, on a native oxide, or for any precursor on a layer.", "Outside the rates, energies are electronic ones, extrapolated to no smearing, with no zero-point, thermal or entropy terms and no spin–orbit coupling. They hold for this slab and coverage, and the slab's size wasn't varied for this case.", "The layer is one small, perfect patch, and its neighbours' rearranging adds noise to every energy. A molecule beside a gap, a step or an earlier loss may go much sooner. One that has made further bonds to the face or to its neighbours, which this layer leaves out, may go much later.", "These are calculated steps on ideal slabs, and no forecast of whether or where a film grows, even where the methods agree. A rule that we built on such steps called 22 of 50 published cases of selective deposition rightly (44%), where always saying “no selectivity” gets 25."], "doubts": ["Some of these results are doubtful; see the notes after them."], "binding": {"value": {"quantity": "adsorption energy, which is negative where it binds. With its sign turned it's the barrier to desorption, if none lies in the way of adsorption", "eV": {"r²SCAN+rVV10": -0.4, "optB88-vdW": -0.36, "rev-vdW-DF2": -0.3, "RPBE": 0.18}, "agreement": "The slab's 3 methods with dispersion agree on the sign, and span 0.10 eV, or 25% of r²SCAN+rVV10's value. RPBE, without dispersion, has the opposite sign to r²SCAN+rVV10."}, "held_by": "no bond or hydrogen bond, going by distances", "shortest_distances_Å": {"its H to the face's Cu": 2.56}, "states": {"the surface alone": {"bonded_neighbours_Å": {"Cu95": "9 Cu at 2.42 to 2.54", "Cu108": "C157 2.06, C156 2.32, 9 Cu at 2.42 to 2.76"}, "bader_charges_e": {"Cu95": -0.03, "Cu108": 0.15}, "work_function_eV": 3.19, "d_band_centres_from_the_fermi_level_eV": {"Cu95": -2.73, "Cu108": -3.08}, "dipole_e_Å": 1.44}, "the free molecule": {"bonded_neighbours_Å": {"O169": "H170 0.96, H171 0.96", "H170": "O169 0.96"}, "bader_charges_e": {"O169": -1.13, "H170": 0.57}, "homo_lumo_gap_eV": {"r²SCAN+rVV10": 7.22}}, "the bound molecule": {"bonded_neighbours_Å": {"Cu95": "9 Cu at 2.43 to 2.54", "Cu108": "C157 2.06, C156 2.36, 9 Cu at 2.43 to 2.74", "O169": "H171 0.97, H170 0.97", "H170": "O169 0.97"}, "bader_charges_e": {"Cu95": -0.04, "Cu108": 0.13, "O169": -1.16, "H170": 0.55, "sum over the atoms from the gas": -0.05}, "work_function_eV": 3.4, "dipole_e_Å": 1.27}}, "vibrations": {"method": "r²SCAN+rVV10, harmonic, with imaginary wavenumbers written as negative", "moving_atoms": "H2O", "zero_point_energy_less_the_reactants_eV": 0.04, "wavenumbers_per_cm": [3772, 3597, 1616, 363, 210, 191, 122, 108, 83]}, "positions_Å": "Cu95 -3.62 8.78 12.08; Cu108 -5.70 7.54 12.18; O169 -3.93 8.36 15.20; H170 -4.32 7.96 14.40; H171 -3.09 8.69 14.85"}, "reactions": [{"sort": "the group's replacement by the co-reactant", "equation": "C₆H₉* + H₂O → hexyne + OH*", "reacting_bonds": {"where_the_path's_search_began": "at a Cu atom bonded to two C and nine Cu, for the second molecule that was tried", "bonds_to_form": ["H170–C155"], "bonds_to_break": ["O169–H170"], "pairs_that_the_search_drew_together": ["O169–Cu106"], "bonds_free_to_break_or_stay": ["C155–Cu106", "C156–Cu106", "C156–Cu107", "C156–Cu108", "C157–Cu89", "C157–Cu107", "C157–Cu108"]}, "outcome": "One saddle was found on the path.", "doubts": ["Some of these results are doubtful; see the notes after them."], "values": [{"quantity": "barrier, from the bound molecule to the highest saddle", "eV": {"r²SCAN+rVV10": 0.61, "optB88-vdW": 0.65, "rev-vdW-DF2": 0.62, "RPBE": 0.64}, "agreement": "The slab's 3 methods with dispersion span 0.04 eV, or 7% of r²SCAN+rVV10's value."}, {"quantity": "energy of the highest saddle, from the reactants apart", "eV": {"r²SCAN+rVV10": 0.21, "optB88-vdW": 0.29, "rev-vdW-DF2": 0.33, "RPBE": 0.82}, "agreement": "The slab's 3 methods with dispersion agree on the sign, and span 0.12 eV, or 57% of r²SCAN+rVV10's value. RPBE, without dispersion, has the same sign as r²SCAN+rVV10."}, {"quantity": "reaction energy with all the products on the surface, from the reactants apart", "eV": {"r²SCAN+rVV10": -1.06, "optB88-vdW": -0.84, "rev-vdW-DF2": -0.77, "RPBE": -0.15}, "agreement": "The slab's 3 methods with dispersion agree on the sign, and span 0.29 eV, or 27% of r²SCAN+rVV10's value. RPBE, without dispersion, has the same sign as r²SCAN+rVV10."}, {"quantity": "reaction energy with the by-product in the gas, from the reactants apart", "eV": {"r²SCAN+rVV10": 0.67, "optB88-vdW": 0.51, "rev-vdW-DF2": 0.56, "RPBE": -0.78}, "agreement": "The slab's 3 methods with dispersion agree on the sign, and span 0.16 eV, or 24% of r²SCAN+rVV10's value. RPBE, without dispersion, has the opposite sign to r²SCAN+rVV10."}, {"quantity": "desorption energy of the by-product, which includes the surface's relaxation afterwards, with no barrier searched for", "eV": {"r²SCAN+rVV10": 1.73, "optB88-vdW": 1.35, "rev-vdW-DF2": 1.33, "RPBE": -0.64}, "agreement": "The slab's 3 methods with dispersion agree on the sign, and span 0.40 eV, or 23% of r²SCAN+rVV10's value. RPBE, without dispersion, has the opposite sign to r²SCAN+rVV10."}], "states": [{"state": "the path's start", "is": "a minimum", "energy_eV": 0.01, "lengths_Å": {"H170–C155": 2.02, "O169–H170": 0.98, "O169–Cu106": 3.13, "C155–Cu106": 2.77, "C156–Cu106": 2.14, "C156–Cu107": 2.56, "C156–Cu108": 2.01, "C157–Cu89": 2.24, "C157–Cu107": 2.0, "C157–Cu108": 2.13}}, {"state": "the saddle", "is": "a saddle", "energy_eV": 0.21, "lengths_Å": {"H170–C155": 1.45, "O169–H170": 1.18, "O169–Cu106": 2.95, "C155–Cu106": 2.68, "C156–Cu106": 2.1, "C156–Cu107": 2.39, "C156–Cu108": 2.03, "C157–Cu89": 2.18, "C157–Cu107": 2.04, "C157–Cu108": 2.12}, "angles_deg": {"O169–H170–C155": 175, "Cu106–C155–H170": 66}, "imaginary_wavenumber_per_cm": 1241, "bonded_neighbours_Å": {"Cu89": "C157 2.18, 9 Cu at 2.47 to 2.56", "Cu106": "C156 2.10, 9 Cu at 2.47 to 2.58", "Cu107": "C157 2.04, 9 Cu at 2.43 to 2.70", "Cu108": "C156 2.03, C157 2.12, 9 Cu at 2.43 to 2.70", "C155": "H163 1.09, C156 1.43, C154 1.52", "C156": "C157 1.38, C155 1.43, Cu108 2.03, Cu106 2.10", "C157": "C156 1.38, C158 1.52, Cu107 2.04, Cu108 2.12, Cu89 2.18", "O169": "H171 0.97, H170 1.18, Cu102 2.05", "H170": "O169 1.18"}, "bader_charges_e": {"Cu89": 0.13, "Cu106": 0.14, "Cu107": 0.16, "Cu108": 0.19, "C155": -0.14, "C156": -0.37, "C157": -0.4, "O169": -1.15, "H170": 0.46}, "work_function_eV": 3.34, "dipole_e_Å": 1.31, "other_bonds_since_the_reactants": "Cu102–O169 formed"}, {"state": "the path's end", "is": "a minimum", "energy_eV": -1.06, "lengths_Å": {"H170–C155": 1.1, "O169–H170": 3.57, "O169–Cu106": 2.86, "C155–Cu106": 2.88, "C156–Cu106": 2.06, "C156–Cu107": 2.12, "C156–Cu108": 2.1, "C157–Cu89": 2.05, "C157–Cu107": 2.1, "C157–Cu108": 2.11}, "bonded_neighbours_Å": {"Cu89": "C157 2.05, 9 Cu at 2.50 to 2.55", "Cu106": "C156 2.06, 9 Cu at 2.48 to 2.69", "Cu107": "C157 2.10, C156 2.12, 9 Cu at 2.43 to 2.75", "Cu108": "C156 2.10, C157 2.11, 9 Cu at 2.41 to 2.75", "C155": "H163 1.09, H170 1.10, C156 1.52, C154 1.53", "C156": "C157 1.38, C155 1.52, Cu106 2.06, Cu108 2.10, Cu107 2.12", "C157": "C156 1.38, C158 1.52, Cu89 2.05, Cu107 2.10, Cu108 2.11", "O169": "H171 0.96, Cu102 1.97, Cu105 2.00", "H170": "C155 1.10"}, "bader_charges_e": {"Cu89": 0.13, "Cu106": 0.17, "Cu107": 0.19, "Cu108": 0.19, "C155": 0.06, "C156": -0.39, "C157": -0.4, "O169": -1.16, "H170": -0.02}, "work_function_eV": 3.26, "dipole_e_Å": 1.38, "other_bonds_since_the_reactants": "Cu102–O169 and Cu105–O169 formed"}, {"state": "the surface after the step", "is": "a minimum", "lengths_Å": {"O169–Cu106": 2.0}, "bonded_neighbours_Å": {"Cu89": "9 Cu at 2.47 to 2.52", "Cu106": "O169 2.00, 9 Cu at 2.44 to 2.73", "Cu107": "9 Cu at 2.44 to 2.55", "Cu108": "9 Cu at 2.44 to 2.52", "O169": "H171 0.96, Cu106 2.00, Cu102 2.02, Cu105 2.04"}, "bader_charges_e": {"Cu89": -0.05, "Cu106": 0.18, "Cu107": -0.04, "Cu108": -0.05, "O169": -1.21}, "work_function_eV": 3.31, "dipole_e_Å": 1.34, "other_bonds_since_the_reactants": "Cu102–O169 and Cu105–O169 formed"}, {"state": "the leaving gas", "is": "a molecule of C₆H₁₀", "lengths_Å": {"H170–C155": 1.09}, "bonded_neighbours_Å": {"C155": "H170 1.09, H163 1.09, C156 1.45, C154 1.53", "C156": "C157 1.21, C155 1.45", "C157": "C156 1.21, C158 1.45", "H170": "C155 1.09"}, "bader_charges_e": {"C155": 0.15, "C156": -0.21, "C157": -0.21, "H170": 0.01}, "homo_lumo_gap_eV": {"r²SCAN+rVV10": 5.86}}], "vibrations_at_its_top": {"method": "r²SCAN+rVV10, harmonic, with imaginary wavenumbers written as negative", "moving_atoms": "C6H11O", "zero_point_energy_less_the_reactants_eV": -0.04, "wavenumbers_per_cm": [3747, 3103, 3094, 3055, 3041, 3027, 3027, 2988, 2983, 2973, 1526, 1494, 1482, 1479, 1474, 1468, 1454, 1378, 1374, 1341, 1302, 1268, 1264, 1125, 1089, 1063, 1061, 1049, 996, 918, 857, 815, 762, 696, 664, 538, 506, 471, 448, 325, 303, 275, 251, 228, 209, 197, 187, 157, 141, 128, 105, 91, 79, -1248]}, "positions_Å": {"the saddle": "Cu89 7.23 5.09 12.18; Cu102 2.92 10.00 12.26; Cu106 5.17 8.73 12.13; Cu107 5.03 6.22 12.24; Cu108 7.37 7.57 12.21; C154 5.60 8.31 16.23; C155 5.69 8.69 14.76; C156 6.06 7.74 13.75; C157 6.42 6.41 13.71; C158 6.95 5.63 14.91; C159 5.94 4.64 15.48; H160 5.16 7.32 16.36; H161 4.96 9.02 16.76; H162 6.57 8.30 16.72; H163 6.12 9.68 14.59; H164 7.84 5.07 14.61; H165 7.27 6.34 15.68; H166 5.04 5.15 15.83; H167 6.37 4.10 16.33; H168 5.65 3.91 14.72; O169 3.27 9.57 14.23; H170 4.34 9.12 14.44; H171 2.65 8.87 14.47", "the surface after the step": "Cu89 7.27 5.03 12.13; Cu102 2.84 10.12 12.16; Cu105 2.92 7.52 12.16; Cu106 5.20 8.76 12.18; Cu107 5.11 6.25 12.10; Cu108 7.30 7.50 12.13; O169 3.69 8.87 13.49; H171 3.75 8.78 14.44"}, "notes_on_the_results": {"doubts": ["The path's start lies 0.41 eV above the adsorbed complex. No path up to it was converged, so a higher saddle may lie there."]}}], "rates": {"about": "Rates are by transition-state theory, from each named method's energies on r²SCAN+rVV10's structures, with a value for each temperature. The spread is the range of the methods' logarithms. rev-vdW-DF2 and optB88-vdW are close kin, so their agreement shows little. Gases are ideal, with their translation, rigid rotation, symmetry number and spin. Calculated vibrations are r²SCAN+rVV10's harmonic ones, of the whole molecule and of the surface's light atoms that it engages. A small imaginary one counts as real, and any under 50 cm⁻¹ is raised to that. Every site is taken to cover 0.2 nm², to match the calculated one, to ignore its neighbours and to trap each molecule that strikes it while it's empty. Desorption follows from that by detailed balance. “At once” marks a constant over kT/h, about 10¹³ s⁻¹, where this theory fails and no spread is given. A reaction's rate is how fast an unreacted site is converted for good, if that were its only reaction. A layer's group that leaves as a molecule counts as lost only once it's in the gas. The rate includes the wait for a molecule, so it can't exceed the collisions, and methods that all reach that limit may still differ on the barrier. Tunnelling, other conformers and a weakly bound molecule's free gliding are left out, so the spread isn't the whole error. These are single steps on an ideal face, and not rates of growth.", "celsius": [150, 250, 350, 450], "gas_pressure_Pa": 10, "log10_collisions_with_a_site_per_second": [4.8, 4.7, 4.7, 4.7], "the_whole_molecule": {"vibrations": "calculated", "entropy_of_adsorption_J_per_mol_K_at_250_C_and_1_bar": -115, "desorption": {"log10_prefactor_per_second_at_250_C": 14.5, "arrhenius_activation_energy_eV_at_250_C": {"r²SCAN+rVV10": 0.3, "rev-vdW-DF2": 0.2, "optB88-vdW": 0.26}, "log10_rate_constant_per_second": {"r²SCAN+rVV10": [10.9, 11.6, 12.1, 12.4], "rev-vdW-DF2": [12.1, 12.6, 12.9, 13.1], "optB88-vdW": [11.4, 12.0, 12.4, 12.7], "spread": [1.2, 1.0, 0.8, 0.7]}}, "log10_share_of_sites_taken_if_it_did_not_react": {"r²SCAN+rVV10": [-6.1, -6.9, -7.4, -7.7], "rev-vdW-DF2": [-7.4, -7.9, -8.2, -8.4], "optB88-vdW": [-6.6, -7.3, -7.7, -8.0], "spread": [1.3, 1.0, 0.8, 0.7]}}, "reactions": [{"equation": "C₆H₉* + H₂O → hexyne + OH*", "vibrations": "calculated", "over_its_transition_state_from_the_bound_molecule": {"log10_prefactor_per_second_at_250_C": 10.6, "arrhenius_activation_energy_eV_at_250_C": {"r²SCAN+rVV10": 0.49, "rev-vdW-DF2": 0.5, "optB88-vdW": 0.52}, "log10_rate_constant_per_second": {"r²SCAN+rVV10": [4.8, 5.9, 6.6, 7.2], "rev-vdW-DF2": [4.7, 5.8, 6.6, 7.1], "optB88-vdW": [4.4, 5.6, 6.4, 7.0], "spread": [0.4, 0.3, 0.2, 0.2]}}, "log10_reverse_rate_constant_per_second": {"r²SCAN+rVV10": [-0.1, 2.5, 4.2, 5.5], "rev-vdW-DF2": [2.0, 4.2, 5.7, 6.8], "optB88-vdW": [1.6, 3.8, 5.4, 6.5], "spread": [2.1, 1.7, 1.5, 1.3]}, "desorption_of_its_by_product": {"log10_prefactor_per_second_at_250_C": 19.5, "arrhenius_activation_energy_eV_at_250_C": {"r²SCAN+rVV10": 1.68, "rev-vdW-DF2": 1.28, "optB88-vdW": 1.3}, "log10_rate_constant_per_second": {"r²SCAN+rVV10": [-0.5, 3.3, 5.9, 7.7], "rev-vdW-DF2": [4.2, 7.2, 9.1, 10.5], "optB88-vdW": [4.0, 7.0, 9.0, 10.4], "spread": [4.7, 3.9, 3.2, 2.8]}}, "log10_chance_that_a_colliding_molecule_reacts_before_it_leaves": {"r²SCAN+rVV10": [-6.7, -5.8, -5.5, -5.2], "rev-vdW-DF2": [-7.5, -6.8, -6.4, -6.0], "optB88-vdW": [-7.0, -6.5, -6.1, -5.7], "spread": [0.8, 1.0, 0.9, 0.8]}, "log10_rate_per_site_per_second": {"r²SCAN+rVV10": [-1.9, -1.1, -0.8, -0.6], "rev-vdW-DF2": [-2.7, -2.1, -1.7, -1.3], "optB88-vdW": [-2.3, -1.7, -1.4, -1.1], "spread": [0.8, 1.0, 0.9, 0.7]}}]}, "notes_on_the_results": {"doubts": ["The layer is crowded, in that its weakest molecule gains 0.4 eV less than a lone one in r²SCAN+rVV10. Any one molecule's loss can relieve that, so a fast loss may only thin the layer."]}, "run_times": ["r²SCAN+rVV10 relaxation, with the learned potential PET-MAD choosing the steps, 5 runs (155 to 171 atoms): 240 to 716 s each on 16 vCPUs (AMD EPYC).", "r²SCAN+rVV10 single point, with a search for lower electronic states, 8 runs (155 to 171 atoms): 1,186 to 1,804 s each on 16 vCPUs (AMD EPYC).", "r²SCAN+rVV10 relaxation of a molecule in the DFT code, with the learned potential PET-MAD choosing the steps, 2 runs (3 to 16 atoms): 14 to 44 s each on 8 vCPUs (AMD EPYC).", "r²SCAN+rVV10 single point of a molecule in the DFT code, with a search for lower electronic states, 2 runs (3 to 16 atoms): 15 to 51 s each on 8 vCPUs (AMD EPYC, Intel Xeon).", "search for the step's paths with the learned potential PET-MAD and D3(BJ) (171 atoms): 5,326 s on 32 vCPUs (AMD EPYC).", "r²SCAN+rVV10 search for saddles and their ends in the DFT code, with the learned potential PET-MAD choosing the steps (171 atoms): 5,218 s on 16 vCPUs (AMD EPYC).", "anneals by molecular dynamics, and relaxations with a learned potential, and not DFT (155 atoms): 77 s on one shared H100.", "rev-vdW-DF2 single point of a molecule in the DFT code, with a search for lower electronic states, 2 runs (3 to 16 atoms): 9 to 31 s each on 8 vCPUs (AMD EPYC).", "optB88-vdW single point of a molecule in the DFT code, with a search for lower electronic states, 2 runs (3 to 16 atoms): 16 to 29 s each on 8 vCPUs (AMD EPYC).", "RPBE single point of a molecule in the DFT code, with a search for lower electronic states, 2 runs (3 to 16 atoms): 6 to 16 s each on 8 vCPUs (AMD EPYC).", "rev-vdW-DF2 single point, with a search for lower electronic states (168 atoms): 779 s on 16 vCPUs (AMD EPYC).", "optB88-vdW single point, with a search for lower electronic states (168 atoms): 864 s on 16 vCPUs (AMD EPYC).", "RPBE single point, with a search for lower electronic states (168 atoms): 802 s on 16 vCPUs (AMD EPYC).", "rev-vdW-DF2 single points on 4 structures in the DFT code, with a search for lower electronic states (171 atoms): 3,386 s on 16 vCPUs (AMD EPYC).", "optB88-vdW single points on 4 structures in the DFT code, with a search for lower electronic states (171 atoms): 3,337 s on 16 vCPUs (AMD EPYC).", "RPBE single points on 4 structures in the DFT code, with a search for lower electronic states (171 atoms): 3,181 s on 16 vCPUs (AMD EPYC).", "r²SCAN+rVV10 force constants by finite differences in the DFT code, 8 runs (155 to 171 atoms): 985 to 4,560 s each on 16 vCPUs (AMD EPYC).", "r²SCAN+rVV10 force constants by finite differences in the DFT code, 2 runs (3 to 16 atoms): 57 to 955 s each on 8 vCPUs (AMD EPYC)."]}